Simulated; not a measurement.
{"formula": "GdTiO3", "space_group": "Pnma", "property": "band gap and magnetic moments under pressure", "method": {"name": "r²SCAN+U (U = 1.4 eV on Ti), from cells of slightly less and more volume with the shape and atoms relaxed, at 0 K", "program": "dft", "known_error": "In our tests of r²SCAN on nine mostly stiff crystals without moments, the gap's dE/d ln V was on average 1.0 eV from the measured one and its dE/dP 7 meV per GPa, though a soft crystal's error per GPa can be many times that, and those tests say nothing of a magnet's slopes."}, "notes": ["The remaining notes are on the crystal's structure and ground state.", "In our tests on oxides, the gap in r²SCAN with a U missed measured ones by 0.5 eV on average, and was about as often too wide as too narrow.", "r²SCAN+U can choose the wrong magnetic order, or give one to a crystal that really has none."], "caution": "The crystal's structure or ground state is in some doubt; see the notes after the results.", "structure": {"cell": {"a": 5.745, "b": 7.659, "c": 5.391}, "sites": [["Gd", "4c", 0.0733, 0.25, 0.478], ["Ti", "4a", 0, 0, 0], ["O", "4c", 0.4644, 0.25, 0.6156], ["O", "8d", 0.1921, 0.5551, 0.6934]], "relaxed_in": "r²SCAN+U (U = 1.4 eV on Ti)", "starting_structure": "a calculated one from the Materials Project"}, "values": {"gap_slope_with_pressure_meV_per_GPa": -11.3, "gap_slope_with_log_volume_eV": 2.11, "least_direct_gap_slope_with_log_volume_eV": 1.86, "log_moment_slope_with_log_volume": 0.08, "hydrostatic_bulk_modulus_GPa": 188}, "ground_state": {"method": "r²SCAN+U", "program": "dft", "energy_above_hull_meV_per_atom": 0, "band_gap_eV": 1.1, "magnetic_order": "ferrimagnetic"}, "notes_on_the_results": {"notes": ["With 2% less and more volume (steps of 0.02 in ln V), and the shape and atoms relaxed, in the same magnetic order, the pressure changes by +3.92 and −3.58 GPa, which is a bulk modulus of 188 GPa. Each 1% of volume changes a by 0.26%, b by 0.38% and c by 0.36%.", "The r²SCAN+U gap changes by −42 meV when squeezed and by +43 meV when stretched, so dE/d ln V is 2.11 eV and dE/dP is −11.3 meV per GPa.", "The least direct gap changes by −36 meV when squeezed and by +38 meV when stretched, so its dE/d ln V is 1.86 eV and its dE/dP is −9.9 meV per GPa.", "The integral of the spin density's size, which is 1.59 μB per atom, changes by −0.16% when squeezed and by +0.16% when stretched, so d ln m/d ln V is 0.08. The net moment doesn't change.", "The remaining notes are on the crystal's structure and ground state.", "The lowest calculated mixture of competing phases rests on the fitted energy of Ti, with which that metal's compounds are usually off by 0.1 eV for each of its atoms, and seldom by over 0.3. Alloys and other metal-rich compounds of Ti are left out in r²SCAN+U, and one of them might lower the mixture."]}, "run_times": {"this_property": ["r²SCAN+U relaxation in a fixed cell, 8 runs (20 atoms, 180 k-points, spin-polarised): from 65 s to 2.7 min (both of those: 3 steps) on 16 vCPUs, summing to 13 min.", "r²SCAN+U single point with band energies, 3 runs (20 atoms, 180 k-points, spin-polarised): from 33 s (bands at 46 k-points) to 77 s (bands at 56 k-points) on 16 vCPUs, summing to 3.1 min.", "Together these used 4.3 vCPU-hours."]}}